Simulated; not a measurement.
{"formula": "KNaMg2P2", "space_group": "P4mm", "property": "spin–orbit splittings at the band edges", "method": {"name": "r²SCAN with spin–orbit coupling", "program": "dft", "known_error": "In our tests on 11 semiconductors with no atom heavier than tellurium, r²SCAN's split-off energies were typically 5% under the measured ones (in Carrier and Wei, arXiv:cond-mat/0403409), while its gaps are usually too narrow, and its spin splittings have had only one test against measurement (Sakano et al., arXiv:1205.3005)."}, "notes": ["The bands, and so the gap, were made self-consistent with spin–orbit coupling, with no atom moved.", "Coordinates of k are in the reciprocal axes of the conventional cell.", "The remaining notes are on the crystal's structure and ground state.", "The gap in r²SCAN is typically 20 to 30% too narrow, by our tests."], "structure": {"cell": {"a": 4.38, "c": 7.285}, "sites": [["K", "1a", 0, 0, 0], ["Na", "1b", 0.5, 0.5, 0.277], ["Mg", "2c", 0.5, 0, 0.6309], ["P", "1a", 0, 0, 0.4361], ["P", "1b", 0.5, 0.5, 0.8267]], "relaxed_in": "r²SCAN", "starting_structure": "a calculated one from the Open Quantum Materials Database"}, "values": {"r²SCAN_gap_without_the_coupling_eV": 2.02, "r²SCAN_gap_with_the_coupling_eV": 2.0, "valence_top_at": "near k = (0, 0, 0.42)", "conduction_bottom_at": "Γ", "valence_spin_splitting_meV": 0, "valence_spin_splitting_coefficient_α_eV_Å": "under 0.05", "conduction_spin_splitting_meV": 0, "conduction_spin_splitting_coefficient_α_eV_Å": "under 0.05"}, "ground_state": {"method": "r²SCAN", "program": "dft", "energy_above_hull_meV_per_atom": 20, "magnetic_order": "none"}, "notes_on_the_results": {"notes": ["Without the coupling, neither edge is a threefold level that lies clear of the other bands, so no split-off energy is given.", "Spins at the valence edge: the band's two branches lie within 1 meV of each other. Near Z they have no splitting that is linear in k, or one with a coefficient under 0.05 eV Å.", "Spins at the conduction edge: the band's two branches lie within 1 meV of each other. Near Γ they have no splitting that is linear in k, or one with a coefficient under 0.05 eV Å. The fit gives about 0.021, which is too small to be resolved here."]}, "run_times": {"this_property": ["r²SCAN+SOC single point with band energies (6 atoms, 64 k-points, with a search for the band edges over many further k-points): 11 s on 16 vCPUs (Intel Xeon)."]}}